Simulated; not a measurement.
{"formula": "FePt12Ga3", "space_group": "P4/mmm", "property": "altermagnetism and spin splitting", "method": {"name": "r²SCAN", "program": "dft", "known_error": "Its classing of a given order agreed with a second analysis for all 137 antiferromagnets in our tests, so it is as sure as the calculated order and structure."}, "notes": ["In the calculated order, spins are opposed in half of the Fe–Fe pairs at 3.90 Å and in all at 5.52 Å. The real crystal's pattern can be another.", "The values leave out spin–orbit coupling.", "The remaining notes are on the crystal's structure and ground state.", "r²SCAN puts the magnetic metals Cr, Fe and Co too low in energy beside many of their compounds, so one that has been made can seem unstable, most of all where that element is among its competing phases.", "r²SCAN can give a metal moments that are too large, or that the real one lacks, and can choose the wrong order."], "structure": {"cell": {"a": 3.901, "c": 15.624}, "sites": [["Fe", "1a", 0, 0, 0], ["Pt", "1c", 0.5, 0.5, 0], ["Pt", "1d", 0.5, 0.5, 0.5], ["Pt", "2h", 0.5, 0.5, 0.2492], ["Pt", "4i", 0, 0.5, 0.1233], ["Pt", "4i", 0, 0.5, 0.3747], ["Ga", "1b", 0, 0, 0.5], ["Ga", "2g", 0, 0, 0.2506]], "relaxed_in": "r²SCAN", "starting_structure": "a calculated one from the Alexandria database"}, "values": {"is_altermagnet": false, "largest_spin_moment_within_a_sphere_μB": 3.64}, "ground_state": {"method": "r²SCAN", "program": "dft", "energy_above_hull_meV_per_atom": 14, "magnetic_order": "antiferromagnetic"}, "notes_on_the_results": {"notes": ["It isn't an altermagnet, since a translation takes one spin's atoms to the other's, which makes the two spins' bands the same at every k-point. None of the orders that were searched is one."]}}